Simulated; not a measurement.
{"formula": "Tl4HgI6", "space_group": "P4/mnc", "property": "band gap", "method": {"name": "HSE06, without phonons or spin–orbit coupling, but for the values that name the coupling", "program": "dft", "known_error": "In our tests on 150 semiconductors to which it gave 1 to 4 eV, HSE06 missed the measured gap by 0.3 eV on average, and was up to about 1 eV too narrow in ionic ones."}, "notes": ["The change that spin–orbit coupling makes to the gap is from HSE06 made self-consistent with it.", "In our tests on five halides of Tl or Pb, HSE06's gap with the coupling was 0.4 to 1.0 eV narrower than the measured one."], "values": {"band_gap_eV": 1.76, "gap_type": "direct", "valence_top_at": "Γ", "conduction_bottom_at": "Γ", "least_direct_gap_eV": 1.76, "band_gap_with_spin_orbit_eV": 1.66, "least_direct_gap_with_spin_orbit_eV": 1.66}, "structure": {"cell": {"a": 9.321, "c": 9.296}, "sites": [["Tl", "8g", 0.1458, 0.6458, 0.25], ["Hg", "2a", 0, 0, 0], ["I", "4e", 0, 0, 0.2917], ["I", "8h", 0.1444, 0.327, 0]], "relaxed_in": "r²SCAN+rVV10", "starting_structure": "a measured one from the Crystallography Open Database"}, "ground_state": {"method": "r²SCAN+rVV10", "program": "dft", "energy_above_hull_meV_per_atom": 0, "band_gap_eV": 1.31, "band_gap_with_spin_orbit_eV": 1.22, "magnetic_order": "none"}, "notes_on_the_results": {"notes": ["The remaining notes are on the crystal's structure and ground state.", "The crystal's relaxation began in space group P4nc with 22 atoms in the primitive cell, and ended within 0.03 Å of the higher symmetry of space group P4/mnc."]}, "run_times": {"this_property": ["HSE06 single point with band energies (22 atoms, 3×3×3 k-mesh, bands at 3 k-points): 59 s on 32 vCPUs (AMD EPYC).", "HSE06 single point (22 atoms, 4 k-points): 16 s on 16 vCPUs (AMD EPYC).", "HSE06+SOC single point (22 atoms, 4 k-points): 50 s on 32 vCPUs (AMD EPYC).", "Together these used 62 vCPU-minutes."]}}